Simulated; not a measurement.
{"formula": "Hf3Al2", "space_group": "P4_2/mnm", "property": "Raman spectrum", "method": {"name": "harmonic modes at Γ, from force constants by perturbation theory in r²SCAN", "program": "The DFT code, with our own scripts for the modes and their symmetries", "known_error": "In our tests on 8 metals, half of 23 measured Raman lines were met within 2.1%, but three were 13 to 15% off."}, "notes": ["The lines' areas aren't calculated.", "The k-points can move a metal's low modes far: in our tests a denser mesh raised one by half in one metal, and made a large imaginary one real in another.", "The values leave out spin–orbit coupling."], "caution": "Some of these results are doubtful; see the notes after them.", "values": {"lines_allowed_by_symmetry": 20, "strongest_line_cm-1": null, "strongest_line_percent_of_area": null, "strongest_line_efficiency_1e-9_per_cm_per_sr": null, "total_efficiency_1e-9_per_cm_per_sr": null, "lines": [{"frequency_cm-1": 44, "symmetry": "B1g", "kinetic_energy_and_motion": "Hf 100%"}, {"frequency_cm-1": 51, "symmetry": "B2g", "kinetic_energy_and_motion": "Hf 100%"}, {"frequency_cm-1": 56, "symmetry": "A1g", "kinetic_energy_and_motion": "Hf 91%"}, {"frequency_cm-1": 59, "symmetry": "Eg", "kinetic_energy_and_motion": "Hf 93%"}, {"frequency_cm-1": 88, "symmetry": "B1g", "kinetic_energy_and_motion": "Hf 100%"}, {"frequency_cm-1": 92, "symmetry": "B1g", "kinetic_energy_and_motion": "Hf 97%"}, {"frequency_cm-1": 99, "symmetry": "Eg", "kinetic_energy_and_motion": "Hf 98%"}, {"frequency_cm-1": 118, "symmetry": "Eg", "kinetic_energy_and_motion": "Hf 99%"}, {"frequency_cm-1": 119, "symmetry": "B2g", "kinetic_energy_and_motion": "Hf 100%"}, {"frequency_cm-1": 120, "symmetry": "A1g", "kinetic_energy_and_motion": "Hf 95%"}, {"frequency_cm-1": 123, "symmetry": "Eg", "kinetic_energy_and_motion": "Hf 97%"}, {"frequency_cm-1": 143, "symmetry": "B2g", "kinetic_energy_and_motion": "Hf 100%"}, {"frequency_cm-1": 265, "symmetry": "Eg", "kinetic_energy_and_motion": "Al 94%"}, {"frequency_cm-1": 268, "symmetry": "B1g", "kinetic_energy_and_motion": "Al 96%"}, {"frequency_cm-1": 273, "symmetry": "Eg", "kinetic_energy_and_motion": "Al 96%"}, {"frequency_cm-1": 302, "symmetry": "Eg", "kinetic_energy_and_motion": "Al 96%"}, {"frequency_cm-1": 315, "symmetry": "B2g", "kinetic_energy_and_motion": "Al 99%"}, {"frequency_cm-1": 331, "symmetry": "A1g", "kinetic_energy_and_motion": "Al 90%"}, {"frequency_cm-1": 405, "symmetry": "B2g", "kinetic_energy_and_motion": "Al 100%"}, {"frequency_cm-1": 405, "symmetry": "A1g", "kinetic_energy_and_motion": "Al 96%"}], "optical_modes_by_where_symmetry_allows_them": {"Raman": "4A1g + 4B1g + 5B2g + 7Eg", "infrared": "4A2u + 8Eu", "neither Raman nor infrared": "2A1u + 3A2g + 4B1u + B2u"}}, "structure": {"cell": {"a": 7.545, "c": 6.878}, "sites": [["Hf", "4d", 0, 0.5, 0.25], ["Hf", "4f", 0.1545, 0.1545, 0], ["Hf", "4g", 0.2978, 0.7022, 0], ["Al", "8j", 0.3787, 0.3787, 0.2099]], "relaxed_in": "r²SCAN", "starting_structure": "a calculated one from the Materials Project"}, "ground_state": {"method": "r²SCAN", "program": "dft", "energy_above_hull_meV_per_atom": 37, "magnetic_order": "none"}, "notes_on_the_results": {"notes": ["In r²SCAN the crystal has no gap, so any laser would be in resonance.", "A separate calculation of its harmonic spectrum, by frozen waves, found no imaginary mode at its own wavevectors."]}, "run_times": {"this_property": ["r²SCAN DFPT Γ-point phonons with their ground state (20 atoms, 250 k-points): 2.4 h on 16 vCPUs (Intel Xeon)."]}}